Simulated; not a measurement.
{"property": "hyperfine couplings of a paramagnetic defect, as ESR and ENDOR would see them", "host": "monoclinic HfO₂", "formula": "HfO2", "defect": "Sc on a site of Hf next to an interstitial Cu", "symbol": "Sc_Hf–Cu_i", "charge": -1, "spin_S": "1/2", "method": "Every coupling is calculated by DFT, and not measured, in the plane-wave PAW program VASP 6.6.1 (a patched build), with the tensors as in Szász, Hornos, Marsman and Gali (Phys. Rev. B 88, 075202). Each is under its method's name: the screened hybrid HSE06; DD-PBE0, an unscreened hybrid with a share of 1/ε∞ = 0.22 of exact exchange (with ε∞ from r²SCAN in our DFT code); the meta-GGA r²SCAN; or the GGA PBEsol. With less exact exchange a trapped carrier tends to spread further. The cell has 144 sites, on r²SCAN's lattice from our DFT code, with the Γ point alone, a cutoff of 450 eV and the PAW files Cu_pv, Hf_sv, O and Sc_sv. The starting structure and the spin came from an earlier search over sites, shapes and spins, in r²SCAN and HSE06 in our DFT code. HSE06 relaxed it at that spin, aiming at forces under 0.05 eV/Å. Each method was then made self-consistent at that one structure and spin, from HSE06's orbitals. The contact term includes VASP's perturbative term for the core's polarisation at Cu, O and Sc, which VASP finds with a GGA's potential in every method. It leaves out the frozen core's polarisation at Hf. No quadrupole coupling is given for Hf, as the field gradient there depends too much on the PAW file or on spin–orbit coupling. The calculation is scalar-relativistic, with no spin–orbit coupling, and so has no g shift and no orbital term. It has no vibrations either. Nuclear spins, moments and abundances are from EasySpin's table, after Stone (IAEA INDC(NDS)-0658 and 0650).", "lab_check": "For transition-metal guests' own nuclei, the method missed its check against 28 measured couplings: HSE06's median error in a coupling's size was 39%, with 8 within 30%. DD-PBE0's was 39%, r²SCAN's 51% and PBEsol's 48%. Even the 16 d³ and d⁵ ions of V to Fe, which have little orbital moment, were all too small in size in HSE06, by 30 to 57%. The 5 d⁷ and d⁸ ions of Co, Ni and Cu, whose orbital term is left out, were all too large, by 15 to 216%. For nuclei other than transition-metal guests' own, the method passed its check against 73 measured couplings of 45 centres: HSE06's median error in a coupling's size was 7%, with 65 within 30%. DD-PBE0's was 7%, r²SCAN's 10% and PBEsol's 19%. HSE06's median error in 16 measured quadrupole couplings' sizes was 8%, and 58 of 71 centres had the point group of their source's model. Signs weren't checked, and many of the measured values were read from abstracts or from others' tables. Another 8 measured centres have no finished calculation.", "known_error": "In tests in HSE06 on a few centres, the largest coupling of the atom with the most spin changed by up to 7% in a cell twice as large (5 centres, in SiC, AlN, Si₃N₄ and HfO₂), by up to 3% with a higher cutoff and finer grids (9 centres), and by under 1% when relaxed further (10). In the first two of those tests, weaker couplings changed by up to 11% and 6%. All of those were at the Γ point. For five more centres in smaller cells of InGaZnO₄, In₂O₃ and ZnO, three of them at a mean-value point, the higher cutoff and finer grids changed none by over 4%. In narrower gaps the spin reaches further, and the errors are larger: for Se⁺ in Si, in PBEsol, 512 sites on a mesh changed the nearest Si's coupling by about 20%, and a weaker one by over a factor of two. Each PAW file was tested on a few small radicals or free ions, against all-electron X2C in PySCF in the same functional, with the coupling's operator by our own code. Each isotope below has VASP's error in a for the worst test with s-like spin, and for the worst with pure p or d spin, whose a comes from polarisation alone, where there was such a test. Those errors are percentages of the all-electron HSE06 value, and a positive one lies on the side away from zero. With p or d spin, much of r²SCAN's and PBEsol's difference from HSE06 in a is this error in the core's treatment, so b and the atoms' spins compare the functionals more fairly. The field gradients weren't tested in that way. Quadrupole couplings of B, Zn, Ga, Ge and In may be somewhat off. Searching 61 defects again, with three times the random moves, found a lower state at 7 of their 183 stable charges (4%).", "definitions": "Couplings are for H = S·A·I, with the state's whole spin S, and include the sign of the isotope's magnetic moment. The isotropic part a is the contact term. The axial part b is half of the dipolar principal value of largest size, so an axial tensor has a + 2b along its axis and a − b across it. At g = 2, 28.0 MHz splits a line by 1 mT. Vzz is the electric field gradient's principal value of largest size, and η is |Vxx − Vyy|/|Vzz|. In the methods other than HSE06, b and Vzz are from the principal values whose axes lie nearest to HSE06's. An atom's spin is the net spin, in electrons, of all the space that is nearer to it than to any other atom, so a vacancy's is shared among its neighbours. The parts by angular momentum are those within its PAW sphere, which misses much of a diffuse orbital and can take in some of a neighbour's. Places are in Å from the defect's middle. They and the axes are in the Cartesian frame of the primitive cell below. A small v is a vacancy.", "notes": ["In the search this charge was never the lowest, at any Fermi level in the gap, so it would be seen only out of equilibrium, as after light or irradiation.", "Spin lies in the d shell of Hf. Except in high-spin d⁵ and octahedral d³, the missing orbital term can change its couplings by up to a factor of three, or even their sign."], "structure_in_HSE06": {"in_words": "One Sc lies on a 7-fold site of Hf, with 7 O at 2.11 to 2.31 Å and 1 Cu at 2.58 Å. One Cu lies between the sites, with 4 O at 1.94 to 2.43 Å, 1 Sc at 2.58 Å and 3 Hf at 2.58 to 2.75 Å. Those two atoms are 2.58 Å apart.", "atoms_as_element_x_y_z_spin": ["Sc 1.21 -0.03 -0.45 0.00", "Cu -1.21 0.03 0.45 0.26", "O -0.07 1.60 0.33 0.00", "O -0.49 -1.28 -0.79 0.07", "O 2.70 1.15 -1.37 0.00", "O 0.33 0.66 -2.27 0.00", "O 2.23 -1.57 -1.59 0.00", "O 1.74 -1.49 1.08 0.00", "O -2.99 1.12 1.33 0.08", "O 2.23 1.08 1.30 0.00", "O -2.46 1.15 -1.30 0.01", "Hf -2.31 -0.44 2.73 0.17", "O -1.15 -2.04 2.08 0.05", "Hf -1.85 -2.56 0.15 0.10", "O -0.56 0.66 2.98 0.02", "Hf -1.84 2.68 0.09 0.00", "O -3.56 -1.52 1.14 0.07", "Hf -4.03 -0.01 -0.31 0.05"]}, "spin_on_all_atoms_by_element": {"HSE06": {"Cu": 0.26, "Hf": 0.38, "O": 0.35, "Sc": 0.01}, "DD-PBE0": {"Cu": 0.26, "Hf": 0.38, "O": 0.36, "Sc": 0.01}, "r²SCAN": {"Cu": 0.26, "Hf": 0.37, "O": 0.36, "Sc": 0.01}, "PBEsol": {"Cu": 0.25, "Hf": 0.36, "O": 0.38, "Sc": 0.01}}, "isotopes": {"⁶³Cu": {"I": "3/2", "γ/2π_MHz/T": 11.3, "Q_barn": -0.22, "natural_abundance_percent": 69.17, "tests_on_radicals": {"with pure d spin": {"all_electron_a_in_HSE06_MHz": -367, "VASP's_error_percent": {"HSE06": -21, "r²SCAN": 2}}, "with s-like spin": {"all_electron_a_in_HSE06_MHz": 5937, "VASP's_error_percent": {"HSE06": 1, "r²SCAN": 1, "PBEsol": 3}}, "VASP's_error_in_b_in_HSE06_percent": 6}}, "⁴⁵Sc": {"I": "7/2", "γ/2π_MHz/T": 10.359, "Q_barn": -0.22, "natural_abundance_percent": 100.0, "tests_on_radicals": {"with pure d spin": {"all_electron_a_in_HSE06_MHz": -230, "VASP's_error_percent": {"HSE06": 3, "r²SCAN": -24, "PBEsol": 4}}, "with s-like spin": {"all_electron_a_in_HSE06_MHz": 1569, "VASP's_error_percent": {"HSE06": -4, "r²SCAN": 1, "PBEsol": -4}}, "VASP's_error_in_b_in_HSE06_percent": 13}}, "¹⁷O": {"I": "5/2", "γ/2π_MHz/T": -5.774, "Q_barn": -0.0256, "natural_abundance_percent": 0.038, "tests_on_radicals": {"with s-like spin": {"all_electron_a_in_HSE06_MHz": -275, "VASP's_error_percent": {"HSE06": 3, "r²SCAN": 15, "PBEsol": 6}}, "with pure p spin": {"all_electron_a_in_HSE06_MHz": -58.8, "VASP's_error_percent": {"HSE06": 5, "r²SCAN": 69, "PBEsol": 19}}, "VASP's_error_in_b_in_HSE06_percent": 2}}, "¹⁷⁷Hf": {"I": "7/2", "γ/2π_MHz/T": 1.728, "Q_barn": 3.37, "natural_abundance_percent": 18.6, "tests_on_radicals": {"with pure d spin": "none", "with s-like spin": {"all_electron_a_in_HSE06_MHz": 511, "VASP's_error_percent": {"HSE06": 10, "r²SCAN": 10, "PBEsol": 12}}, "VASP's_error_in_b_in_HSE06_percent": -7}}}, "about_the_shells": "No symmetry was imposed on the runs. The approximate point group has those of the crystal's operations that keep the nearby atoms within 0.07 Å (0.2 Å in a flexible network, if its bonds match), and the main spins and their couplings within 15%, in HSE06 or on a mesh if one was run. Spins and tensors are averaged over it, since the supercell and its k-point often have less symmetry than the defect. Where they split like nuclei by more than that, the group found is too low. A shell is the nuclei of one element that lie about as far from the defect's middle and whose principal values match within about 5% of the largest, by symmetry or by chance. Its values are their mean, and its place, neighbours and axis are those of one of them. Only the defect's own atoms, those with the most spin and the most strongly coupled are given, and none that lies nearly as close to the defect's image in the next cell. The values are for one frozen structure, whose spin can be gathered on fewer atoms than ESR finds. A real centre that hops or tunnels between like distortions shows their average, and one on another of the host's sites may differ.", "approximate_point_group": "C1", "shells": [{"nucleus": "⁶³Cu", "count": 1, "role": "the defect's own and the one with the most spin in HSE06", "place_Å": "-1.21 0.03 0.45", "neighbours": "3 O at 1.94 to 2.27 Å, 1 Sc at 2.58 Å and 3 Hf at 2.58 to 2.75 Å", "spin_on_each_atom": {"HSE06": 0.26, "DD-PBE0": 0.26, "r²SCAN": 0.264, "PBEsol": 0.251}, "spin_in_its_sphere_in_HSE06": {"s": 0.073, "p": 0.034, "d": 0.007}, "isotropic_a_MHz": {"HSE06": 1939, "DD-PBE0": 1939, "r²SCAN": 2035, "PBEsol": 1868}, "core's_part_of_a_in_HSE06_MHz": 7.92, "axial_b_MHz": {"HSE06": 45.4, "DD-PBE0": 45.1, "r²SCAN": 44.9, "PBEsol": 40.0}, "principal_values_in_HSE06_MHz": [2030, 1917, 1871], "axis_of_b_in_HSE06": "0.73 0.38 -0.56", "quadrupole_coupling_eQVzz/h_MHz": {"HSE06": -47.2, "DD-PBE0": -46.2, "r²SCAN": -43.2, "PBEsol": -35.8}, "η_in_HSE06": 0.38}, {"nucleus": "⁴⁵Sc", "count": 1, "role": "the defect's own", "place_Å": "1.21 -0.03 -0.45", "from_the_nearest_atom_with_the_most_spin_Å": 2.58, "neighbours": "7 O at 2.11 to 2.31 Å and 1 Cu at 2.58 Å", "spin_on_each_atom": {"HSE06": 0.005, "DD-PBE0": 0.005, "r²SCAN": 0.007, "PBEsol": 0.009}, "spin_in_its_sphere_in_HSE06": {"d": 0.005}, "isotropic_a_MHz": {"HSE06": -2.04, "DD-PBE0": -2.05, "r²SCAN": -2.41, "PBEsol": -2.23}, "core's_part_of_a_in_HSE06_MHz": -0.87, "axial_b_MHz": {"HSE06": 0.38, "DD-PBE0": 0.4, "r²SCAN": 0.52, "PBEsol": 0.67}, "principal_values_in_HSE06_MHz": [-2.56, -2.28, -1.29], "axis_of_b_in_HSE06": "1.00 -0.05 0.02", "quadrupole_coupling_eQVzz/h_MHz": {"HSE06": 10.5, "DD-PBE0": 10.5, "r²SCAN": 10.7, "PBEsol": 10.5}, "η_in_HSE06": 0.92}, {"nucleus": "¹⁷O", "count": 1, "place_Å": "-2.99 1.12 1.33", "from_the_nearest_atom_with_the_most_spin_Å": 2.27, "neighbours": "4 Hf at 2.09 to 2.30 Å and 1 Cu at 2.27 Å", "spin_on_each_atom": {"HSE06": 0.075, "DD-PBE0": 0.076, "r²SCAN": 0.076, "PBEsol": 0.078}, "spin_in_its_sphere_in_HSE06": {"s": 0.006, "p": 0.046}, "isotropic_a_MHz": {"HSE06": -50.3, "DD-PBE0": -50.0, "r²SCAN": -56.9, "PBEsol": -45.6}, "core's_part_of_a_in_HSE06_MHz": 7.59, "axial_b_MHz": {"HSE06": -10.2, "DD-PBE0": -10.3, "r²SCAN": -10.4, "PBEsol": -10.4}, "principal_values_in_HSE06_MHz": [-70.7, -40.1, -40.0], "axis_of_b_in_HSE06": "0.82 -0.40 -0.41", "quadrupole_coupling_eQVzz/h_MHz": {"HSE06": 1.12, "DD-PBE0": 1.12, "r²SCAN": 1.14, "PBEsol": 1.17}, "η_in_HSE06": 0.25}, {"nucleus": "¹⁷O", "count": 1, "place_Å": "-0.49 -1.28 -0.79", "from_the_nearest_atom_with_the_most_spin_Å": 1.94, "neighbours": "1 Cu at 1.94 Å, 2 Hf at 2.09 to 2.13 Å and 1 Sc at 2.14 Å", "spin_on_each_atom": {"HSE06": 0.067, "DD-PBE0": 0.068, "r²SCAN": 0.069, "PBEsol": 0.068}, "spin_in_its_sphere_in_HSE06": {"s": 0.003, "p": 0.051}, "isotropic_a_MHz": {"HSE06": -24.7, "DD-PBE0": -24.4, "r²SCAN": -29.2, "PBEsol": -20.5}, "core's_part_of_a_in_HSE06_MHz": 8.98, "axial_b_MHz": {"HSE06": -11.2, "DD-PBE0": -11.3, "r²SCAN": -11.5, "PBEsol": -10.8}, "principal_values_in_HSE06_MHz": [-47.0, -13.7, -13.3], "axis_of_b_in_HSE06": "-0.49 0.57 0.66", "quadrupole_coupling_eQVzz/h_MHz": {"HSE06": -2.15, "DD-PBE0": -2.2, "r²SCAN": -2.39, "PBEsol": -2.56}, "η_in_HSE06": 0.46}, {"nucleus": "¹⁷⁷Hf", "count": 1, "place_Å": "-2.31 -0.44 2.73", "from_the_nearest_atom_with_the_most_spin_Å": 2.58, "neighbours": "7 O at 2.09 to 2.30 Å and 1 Cu at 2.58 Å", "spin_on_each_atom": {"HSE06": 0.166, "DD-PBE0": 0.163, "r²SCAN": 0.158, "PBEsol": 0.14}, "spin_in_its_sphere_in_HSE06": {"s": 0.002, "p": 0.004, "d": 0.147}, "isotropic_a_MHz": {"HSE06": 29.3, "DD-PBE0": 29.6, "r²SCAN": 29.4}, "axial_b_MHz": {"HSE06": 8.52, "DD-PBE0": 8.6, "r²SCAN": 7.83, "PBEsol": 7.93}, "principal_values_in_HSE06_MHz": [46.4, 22.6, 19.0], "axis_of_b_in_HSE06": "-0.50 -0.15 0.85"}, {"nucleus": "¹⁷⁷Hf", "count": 1, "place_Å": "-4.52 2.17 2.29", "from_the_nearest_atom_with_the_most_spin_Å": 4.35, "neighbours": "7 O at 2.03 to 2.28 Å", "spin_on_each_atom": {"HSE06": 0.018, "DD-PBE0": 0.018, "r²SCAN": 0.021, "PBEsol": 0.023}, "spin_in_its_sphere_in_HSE06": {"s": 0.001, "p": 0.001, "d": 0.017}, "isotropic_a_MHz": {"HSE06": 41.9, "DD-PBE0": 42.7, "r²SCAN": 41.3, "PBEsol": 47.8}, "axial_b_MHz": {"HSE06": 1.18, "DD-PBE0": 1.21, "r²SCAN": 1.07, "PBEsol": 1.36}, "principal_values_in_HSE06_MHz": [44.3, 41.1, 40.3], "axis_of_b_in_HSE06": "0.74 -0.58 -0.34"}, {"nucleus": "¹⁷O", "count": 1, "place_Å": "-3.56 -1.52 1.14", "from_the_nearest_atom_with_the_most_spin_Å": 2.9, "neighbours": "4 Hf at 2.12 to 2.30 Å", "spin_on_each_atom": {"HSE06": 0.068, "DD-PBE0": 0.067, "r²SCAN": 0.064, "PBEsol": 0.061}, "spin_in_its_sphere_in_HSE06": {"s": 0.002, "p": 0.031}, "isotropic_a_MHz": {"HSE06": -14.9, "DD-PBE0": -14.4, "r²SCAN": -18.5, "PBEsol": -8.97}, "core's_part_of_a_in_HSE06_MHz": 5.54, "axial_b_MHz": {"HSE06": -7.5, "DD-PBE0": -7.47, "r²SCAN": -7.41, "PBEsol": -6.79}, "principal_values_in_HSE06_MHz": [-29.9, -7.5, -7.32], "axis_of_b_in_HSE06": "0.81 0.48 -0.35", "quadrupole_coupling_eQVzz/h_MHz": {"HSE06": -0.45, "DD-PBE0": -0.45, "r²SCAN": -0.46, "PBEsol": -0.39}, "η_in_HSE06": 0.5}, {"nucleus": "¹⁷⁷Hf", "count": 1, "place_Å": "-1.85 -2.56 0.15", "from_the_nearest_atom_with_the_most_spin_Å": 2.68, "neighbours": "7 O at 2.08 to 2.26 Å and 1 Cu at 2.68 Å", "spin_on_each_atom": {"HSE06": 0.103, "DD-PBE0": 0.102, "r²SCAN": 0.093, "PBEsol": 0.087}, "spin_in_its_sphere_in_HSE06": {"s": 0.001, "p": 0.002, "d": 0.088}, "isotropic_a_MHz": {"HSE06": -2.99, "DD-PBE0": -2.31, "r²SCAN": -5.8}, "axial_b_MHz": {"HSE06": 3.7, "DD-PBE0": 3.75, "r²SCAN": 3.22, "PBEsol": 3.27}, "principal_values_in_HSE06_MHz": [-7.9, -5.5, 4.41], "axis_of_b_in_HSE06": "0.03 0.99 0.12"}], "agreement_between_methods": {"about": "Each is against HSE06. The overlap is 1 − Σ|s − s′|/Σ(|s| + |s′|) over all atoms, and is 1 where their spins are the same. The counts and the mean are over the shells above that have a principal value of 5 MHz or more in HSE06, and the mean is of the changes' sizes, in the principal value whose axis lies nearest to that of HSE06's largest. DD-PBE0 has nearly HSE06's share of exact exchange in this host, so their agreement is little test.", "DD-PBE0": {"overlap_of_the_atoms'_spins": 0.99, "shells_with_the_same_sign_of_a": "7 of 7", "same_strongest_shell": true, "mean_change_in_the_largest_principal_value_percent": 2}, "r²SCAN": {"overlap_of_the_atoms'_spins": 0.97, "shells_with_the_same_sign_of_a": "7 of 7", "same_strongest_shell": true, "mean_change_in_the_largest_principal_value_percent": 10}, "PBEsol": {"overlap_of_the_atoms'_spins": 0.94, "shells_with_the_same_sign_of_a": "7 of 7", "same_strongest_shell": true, "mean_change_in_the_largest_principal_value_percent": 15}}, "host_crystal": {"space_group": "P2_1/c", "primitive_cell_Å": ["5.1136 0.0000 -0.0068", "0.0000 5.1816 0.0000", "-0.8647 0.0000 5.2237"], "supercell_matrix": [[-1, 2, -1], [1, 2, 1], [2, -1, -1]], "nearest_image_Å": 12.4}, "run_times": ["a rough start in PBEsol or PBEsol+U, an HSE06 relaxation, and the couplings in HSE06 and then in the three other methods, in VASP (145 atoms): 9,790 s on 16 vCPUs (AMD EPYC)."]}